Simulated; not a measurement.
{"material": "amorphous SiO₂/largely crystalline HfO₂ with an oxide layer of 75% B and 25% Ce", "family": "dipole layers between amorphous silica and largely crystalline hafnia", "design": {"dopant": "B", "codopant": "Ce", "share": 25}, "added_cations_1e14_per_cm2": {"B": 5.44, "Ce": 1.81}, "method": "Learned potentials made this structure. NEP89 quenched the two films, and PET-MAD relaxed them, and then, with every mass set to 25 u, melted the middle of the stack at 5000 K, held it at 3200 K for 4.5 ps, cooled it to 1400 K in 9 ps and then to 100 K, and relaxed it. r²SCAN at 500 eV (PAW, Γ point, dipole correction) then relaxed it for up to 12 steps, towards 0.12 eV/Å. Atoms tagged 0 stayed where the potentials put them, and those tagged 2 moved as one body. The undoped stacks' and crystalline oxides' values were calculated beforehand in the DFT code, with the same PAW files. A threshold shift is the vacuum step of a blank, which is the same stack with a layer of HfO₂, less this stack's.", "check_against_measurements": "This method missed its check: for six elements, differences between mean shifts were 0.32 V off, where 0.25 was allowed and predicting no change gives 0.44. That supports a large change's direction, and not its size. The other quantities are unchecked. No measured shift was compared for B. No measured shift was compared for Ce.", "limits": "There is no silicon channel, gate metal or fixed charge, and the layer was put at the interface by hand. The potentials have no explicit long-range electrostatics. PET-MAD's energies favour large dipoles more than r²SCAN's do, so it probably exaggerates differences between layers. The slab's free faces can set its gap. The melt's height is fixed by an assumed volume for each oxide, which the added thickness mostly repeats.", "note": "This is one small glass. Its step scatters from glass to glass by 0.6 to 1.2 V, depending on the layer, so only the mean of many is a prediction. A state's shares are as the DFT code divides it among the atoms, and another division would give other shares.", "zero_of_the_shifts": "The blank only adds HfO₂ to HfO₂, which should shift nothing, yet its vacuum step lies 0.26 ± 0.05 V from that of the stack with no layer, for an unknown cause. So the zero of these shifts is unsure by about that much, and those from the blank were mostly more negative than the measured ones.", "threshold_shift_of_all_cells_V": {"mean": -0.508, "standard_error": 0.073, "cells": 122, "mean_from_the_stack_with_no_layer": -0.241}, "r2SCAN": {"vacuum_step_hafnia_less_silica_eV": -1.788, "slab_gap_eV": 1.785, "highest_filled_state_shares": {"O": 0.93, "Si": 0.01, "Hf": 0.01, "B": 0.01, "Ce": 0.03}, "lowest_empty_state_shares": {"O": 0.03, "Si": 0.0, "Hf": 0.0, "B": 0.0, "Ce": 0.97}, "threshold_shift_V": -0.073, "largest_force_left_eV_per_angstrom": 0.079, "dopants": {"B": {"effective_coordination_number": 3.15, "oxygen_bond_angstrom": 1.391, "share_of_its_oxygens_on_Si": 0.24, "share_of_its_oxygens_on_Hf": 0.53}, "Ce": {"effective_coordination_number": 5.15, "oxygen_bond_angstrom": 2.251, "share_of_its_oxygens_on_Si": 0.45, "share_of_its_oxygens_on_Hf": 0.36}}, "Si_O_Si_bridges": 42, "oxygens_on_one_Si": 12, "O_O_bonds": 0}, "structure_from_the_learned_potentials": {"cell_angstrom": [10.5, 10.5, 29.0], "elements": "O O O O Si O Si O O O O O Si O O Si Si Si O Si Si O O O Si O Si O O Si O O O Si O O O O O Si Si O O Si O O O O O Si Si O O O O O O Si Si O Si O O O Si Si O O Si O O Si O Hf Hf O O O O O O O O O O O O Hf O O Hf Hf O O O Hf Hf O O Hf O Hf Hf O Hf Hf Hf Hf O O Hf O Hf O O O O O O O O O O Hf O O O O Hf Hf Hf Hf O O O O Hf O Hf O O Hf O O B O O B O O O B Ce O O B Ce B O O O O B O O", "tags": "010011110010000101000110111100010010000011101100100010111111000110101101212112222211122112221222111211121121112222121111211121222112122222212111111111111111111111111", "positions_angstrom": [[7.958, 3.794, 7.729], [6.236, 8.838, 10.161], [5.118, 6.359, 5.429], [9.864, 5.05, 6.178], [2.973, 9.597, 9.644], [1.225, 2.868, 10.084], [4.338, 3.699, 10.265], [3.529, 6.927, 12.783], [9.252, 0.925, 7.88], [0.346, 1.408, 5.748], [4.809, 4.915, 13.831], [6.62, 9.999, 7.743], [1.799, 3.466, 8.692], [5.679, 4.941, 7.518], [5.818, 0.955, 5.57], [0.214, 9.17, 11.47], [1.825, 1.175, 6.425], [3.28, 8.382, 12.144], [1.164, 7.209, 6.636], [4.845, 2.131, 6.121], [5.746, 4.946, 5.885], [5.92, 3.611, 9.774], [5.877, 9.577, 14.656], [1.703, 10.051, 6.431], [2.13, 1.891, 11.071], [4.383, 9.39, 12.753], [7.667, 6.8, 11.799], [8.592, 5.81, 12.684], [5.318, 7.782, 7.759], [0.31, 5.913, 7.21], [3.46, 8.271, 6.084], [3.666, 2.468, 11.117], [8.858, 8.914, 8.91], [5.643, 9.071, 8.692], [3.388, 8.328, 10.559], [2.117, 8.838, 8.509], [7.311, 4.863, 5.42], [4.976, 3.59, 5.369], [1.847, 2.175, 7.713], [2.095, 8.552, 6.911], [9.311, 7.456, 9.493], [9.687, 1.335, 14.009], [7.926, 0.317, 10.219], [9.296, 1.217, 6.251], [2.33, 1.871, 18.03], [3.351, 3.9, 8.994], [4.357, 10.012, 9.01], [9.771, 6.56, 8.235], [8.118, 6.628, 10.228], [6.4, 3.652, 8.202], [5.002, 7.804, 6.159], [8.697, 2.614, 5.675], [10.449, 7.783, 10.638], [8.28, 0.032, 5.702], [10.426, 10.341, 10.321], [7.817, 8.433, 12.016], [4.225, 4.975, 11.23], [9.159, 10.467, 9.241], [7.149, 9.723, 11.189], [1.725, 7.887, 16.574], [6.719, 10.214, 6.106], [3.318, 1.574, 5.847], [5.481, 2.404, 7.631], [1.323, 1.938, 12.477], [0.192, 2.522, 13.568], [8.514, 4.124, 6.233], [2.371, 0.376, 10.442], [6.064, 8.851, 5.481], [4.694, 5.822, 12.503], [6.12, 6.468, 12.133], [1.253, 4.799, 7.942], [9.04, 8.479, 16.968], [6.278, 2.487, 21.808], [0.848, 2.092, 16.701], [7.742, 2.485, 23.2], [9.624, 2.07, 17.601], [4.767, 2.943, 17.691], [1.025, 5.987, 21.811], [1.025, 9.492, 21.807], [1.028, 2.49, 21.817], [9.0, 9.5, 21.61], [3.789, 7.741, 23.566], [7.575, 0.824, 19.352], [0.913, 4.148, 17.362], [1.611, 6.054, 18.361], [6.595, 4.233, 23.63], [3.752, 9.502, 21.611], [6.23, 4.418, 18.13], [7.34, 6.115, 17.949], [3.787, 4.239, 23.577], [5.165, 7.736, 22.101], [7.747, 5.984, 23.199], [3.115, 5.318, 15.478], [1.35, 7.74, 23.619], [9.003, 2.488, 21.618], [5.159, 0.738, 22.1], [1.398, 5.86, 16.148], [2.191, 9.791, 18.419], [4.344, 1.116, 16.241], [10.409, 0.74, 22.102], [2.297, 4.177, 19.478], [8.654, 9.702, 19.57], [1.027, 8.1, 18.507], [6.6, 7.735, 23.626], [3.754, 9.392, 19.567], [3.195, 10.096, 16.576], [7.747, 9.489, 23.196], [3.617, 2.539, 19.376], [4.497, 0.769, 19.918], [7.199, 2.05, 14.88], [2.497, 5.987, 23.196], [6.274, 9.487, 21.811], [2.496, 2.489, 23.205], [9.035, 4.239, 23.573], [10.078, 0.713, 20.052], [1.343, 0.737, 23.629], [9.953, 9.448, 12.853], [7.787, 4.097, 19.405], [2.506, 7.75, 19.88], [7.552, 8.9, 17.444], [9.034, 0.737, 23.575], [10.186, 7.67, 20.002], [4.881, 4.228, 19.922], [8.827, 6.114, 19.382], [6.592, 0.738, 23.625], [9.7, 7.035, 17.501], [3.785, 0.74, 23.573], [1.346, 4.241, 23.631], [10.412, 7.74, 22.098], [8.884, 2.293, 19.39], [3.455, 5.945, 19.528], [10.411, 4.237, 22.105], [7.64, 7.847, 19.762], [9.002, 5.99, 21.614], [9.039, 7.741, 23.567], [3.754, 5.985, 21.614], [2.496, 9.492, 23.195], [3.752, 2.492, 21.619], [5.159, 4.234, 22.105], [0.561, 6.729, 14.59], [6.276, 5.983, 21.814], [6.137, 7.698, 18.308], [5.0, 7.727, 20.01], [4.306, 3.266, 15.361], [4.484, 2.435, 16.407], [3.523, 9.101, 14.889], [9.881, 3.806, 12.917], [8.837, 4.603, 13.339], [4.667, 9.067, 17.78], [1.707, 8.9, 12.289], [6.764, 0.239, 12.366], [1.093, 4.636, 18.725], [0.788, 8.801, 14.555], [4.808, 6.03, 18.016], [9.22, 8.902, 15.439], [4.666, 9.379, 14.122], [7.803, 0.158, 14.184], [7.439, 3.347, 15.236], [10.39, 4.584, 19.58], [0.943, 3.056, 14.921], [9.941, 9.458, 17.972], [8.058, 4.274, 14.412], [4.06, 4.526, 14.906], [1.398, 0.225, 15.861], [7.005, 3.791, 16.459]]}, "structure_after_r2SCAN": {"cell_angstrom": [10.5, 10.5, 29.0], "elements": "O O O O Si O Si O O O O O Si O O Si Si Si O Si Si O O O Si O Si O O Si O O O Si O O O O O Si Si O O Si O O O O O Si Si O O O O O O Si Si O Si O O O Si Si O O Si O O Si O Hf Hf O O O O O O O O O O O O Hf O O Hf Hf O O O Hf Hf O O Hf O Hf Hf O Hf Hf Hf Hf O O Hf O Hf O O O O O O O O O O Hf O O O O Hf Hf Hf Hf O O O O Hf O Hf O O Hf O O B O O B O O O B Ce O O B Ce B O O O O B O O", "tags": "010011110010000101000110111100010010000011101100100010111111000110101101212112222211122112221222111211121121112222121111211121222112122222212111111111111111111111111", "positions_angstrom": [[7.958, 3.794, 7.729], [6.244, 8.889, 10.169], [5.118, 6.359, 5.429], [9.864, 5.05, 6.178], [2.967, 9.62, 9.636], [1.218, 2.875, 10.087], [4.333, 3.722, 10.283], [3.508, 6.996, 12.766], [9.252, 0.925, 7.88], [0.346, 1.408, 5.748], [4.737, 5.051, 13.892], [6.62, 9.999, 7.743], [1.799, 3.466, 8.692], [5.679, 4.941, 7.518], [5.818, 0.955, 5.57], [0.204, 9.193, 11.4], [1.825, 1.175, 6.425], [3.215, 8.435, 12.138], [1.164, 7.209, 6.636], [4.845, 2.131, 6.121], [5.746, 4.946, 5.885], [5.908, 3.619, 9.776], [5.577, 10.049, 14.706], [1.703, 10.051, 6.431], [2.122, 1.916, 11.083], [4.333, 9.466, 12.698], [7.644, 6.831, 11.759], [8.618, 5.851, 12.594], [5.318, 7.782, 7.759], [0.31, 5.913, 7.21], [3.46, 8.271, 6.084], [3.652, 2.504, 11.154], [8.858, 8.914, 8.91], [5.643, 9.071, 8.692], [3.344, 8.347, 10.56], [2.117, 8.838, 8.509], [7.311, 4.863, 5.42], [4.976, 3.59, 5.369], [1.847, 2.175, 7.713], [2.095, 8.552, 6.911], [9.289, 7.454, 9.482], [9.768, 1.346, 14.103], [7.99, 0.325, 10.259], [9.296, 1.217, 6.251], [2.226, 2.557, 18.21], [3.344, 3.906, 9.012], [4.357, 10.012, 9.01], [9.771, 6.56, 8.235], [8.062, 6.649, 10.182], [6.4, 3.652, 8.202], [5.002, 7.804, 6.159], [8.697, 2.614, 5.675], [10.408, 7.773, 10.65], [8.28, 0.032, 5.702], [10.501, 10.327, 10.204], [7.819, 8.442, 12.009], [4.222, 4.998, 11.256], [9.175, 10.465, 9.223], [7.175, 9.745, 11.207], [1.817, 8.566, 16.667], [6.719, 10.214, 6.106], [3.318, 1.574, 5.847], [5.481, 2.404, 7.631], [1.299, 1.958, 12.499], [0.164, 2.604, 13.575], [8.514, 4.124, 6.233], [2.395, 0.409, 10.45], [6.064, 8.851, 5.481], [4.67, 5.885, 12.508], [6.114, 6.49, 12.144], [1.253, 4.799, 7.942], [8.997, 9.03, 16.991], [6.238, 3.109, 21.867], [0.854, 2.712, 16.769], [7.702, 3.106, 23.259], [9.618, 2.688, 17.647], [4.741, 3.485, 17.811], [0.984, 6.609, 21.87], [0.985, 10.113, 21.866], [0.987, 3.112, 21.876], [8.96, 10.122, 21.669], [3.749, 8.363, 23.626], [7.566, 1.395, 19.369], [0.942, 4.815, 17.329], [1.611, 6.712, 18.395], [6.555, 4.854, 23.689], [3.712, 10.123, 21.67], [6.204, 4.972, 18.182], [7.325, 6.664, 17.998], [3.747, 4.861, 23.636], [5.125, 8.357, 22.16], [7.707, 6.606, 23.258], [3.075, 5.886, 15.43], [1.31, 8.362, 23.679], [8.963, 3.11, 21.677], [5.119, 1.359, 22.159], [1.436, 6.589, 16.182], [2.186, 10.433, 18.493], [4.261, 1.565, 16.494], [10.369, 1.362, 22.161], [2.278, 4.842, 19.512], [8.652, 10.284, 19.625], [1.024, 8.747, 18.578], [6.56, 8.357, 23.685], [3.759, 10.025, 19.61], [3.128, 10.482, 16.57], [7.707, 10.11, 23.256], [3.567, 3.161, 19.475], [4.487, 1.384, 19.998], [7.197, 2.449, 14.977], [2.457, 6.609, 23.256], [6.234, 10.108, 21.87], [2.456, 3.11, 23.264], [8.995, 4.861, 23.633], [10.056, 1.306, 20.102], [1.303, 1.359, 23.688], [9.89, 9.659, 12.695], [7.762, 4.659, 19.45], [2.498, 8.387, 19.94], [7.486, 9.429, 17.404], [8.994, 1.358, 23.634], [10.153, 8.318, 20.052], [4.861, 4.86, 19.993], [8.818, 6.704, 19.413], [6.552, 1.359, 23.685], [9.699, 7.618, 17.538], [3.745, 1.362, 23.632], [1.306, 4.863, 23.69], [10.372, 8.362, 22.157], [8.858, 2.864, 19.427], [3.441, 6.576, 19.584], [10.371, 4.858, 22.165], [7.623, 8.45, 19.776], [8.962, 6.612, 21.673], [8.999, 8.363, 23.626], [3.714, 6.607, 21.673], [2.456, 10.114, 23.254], [3.712, 3.114, 21.678], [5.119, 4.855, 22.164], [0.557, 7.456, 14.679], [6.236, 6.605, 21.874], [6.109, 8.252, 18.345], [4.992, 8.334, 20.066], [3.938, 3.684, 15.578], [4.338, 2.895, 16.598], [3.213, 9.688, 14.709], [9.728, 3.764, 12.867], [8.834, 4.704, 13.328], [4.609, 9.565, 17.813], [1.653, 8.979, 12.269], [6.756, 0.255, 12.387], [1.098, 5.296, 18.715], [0.654, 9.587, 14.469], [4.784, 6.6, 18.055], [9.125, 9.412, 15.446], [4.441, 9.761, 14.045], [7.585, 0.497, 14.293], [7.442, 3.75, 15.338], [10.38, 5.244, 19.545], [0.878, 3.327, 14.841], [9.882, 10.041, 17.977], [8.166, 4.593, 14.521], [3.906, 4.909, 14.974], [1.377, 0.814, 16.013], [6.944, 4.26, 16.508]]}, "run_times": ["melt and quench of 2 cells with the learned potential PET-MAD, 64 runs (165 atoms): 2,127 to 4,550 s each on 4 vCPUs (AMD EPYC, Intel Xeon).", "r²SCAN relaxation, 126 runs (165 atoms): 375 to 9,217 s each on 16 vCPUs (AMD EPYC, Intel Xeon).", "HSE06 single point, 3 runs (165 atoms): 893 to 955 s each on 16 vCPUs (Intel Xeon).", "r²SCAN relaxation, with no result as it passed its time limit: 21,604 s on 16 vCPUs (Intel Xeon)."]}